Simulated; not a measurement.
{"formula": "Cs4Bi2CdCl12", "space_group": "R-3m", "property": "effective masses", "method": {"name": "r²SCAN+rVV10 without spin–orbit coupling or phonons, as the bare bands' conductivity masses, averaged over each edge's carriers at 300 K", "program": "The DFT code and BoltzTraP2 26.3.1", "known_error": "Without spin–orbit coupling, masses in compounds of Tl, Pb, Bi, Po or At can be far off, and in our tests on two lead chalcogenides were about four times the measured ones or more."}, "notes": ["A carrier's mass is the harmonic mean over directions.", "The distance to the next band is the least at one k-point, among the states within 0.1 eV of the edge.", "Spin–orbit coupling on its heavy atoms can change the masses markedly.", "The calculated cell is nearly 2 copies of a smaller one. That folds the bands, so the next band can be the same one, brought from another wavevector.", "The remaining notes are on the crystal's structure and ground state.", "Without spin–orbit coupling, the gap in r²SCAN+rVV10 of a compound of Pb, Bi or Po can be far wider than the real one, as it is in PbTe and Bi₂Te₃.", "With spin–orbit coupling a gap in r²SCAN+rVV10 is usually too narrow, so it needn't be nearer the real one than the gap without."], "values": {"electron_mass_mₑ": 0.61, "electron_masses_by_direction_mₑ": {"in the ab plane": 0.64, "along c": 0.56}, "electron_density_of_states_mass_mₑ": 1.3, "effective_density_of_conduction_states_at_300_K_per_cm3": 3.7e+19, "distance_to_the_next_conduction_band_eV": 0.64, "hole_mass_mₑ": 1.4, "hole_masses_by_direction_mₑ": {"in the ab plane": 1.4, "along c": 1.6}, "hole_density_of_states_mass_mₑ": 4.1, "effective_density_of_valence_states_at_300_K_per_cm3": 2.1e+20, "distance_to_the_next_valence_band_eV": 0.14}, "structure": {"cell": {"a": 7.524, "c": 37.013}, "sites": [["Cs", "6c", 0, 0, 0.1258], ["Cs", "6c", 0, 0, 0.3765], ["Bi", "6c", 0, 0, 0.2454], ["Cd", "3a", 0, 0, 0], ["Cl", "18h", 0.1624, 0.8376, 0.9595], ["Cl", "18h", 0.166, 0.834, 0.2073]], "relaxed_in": "r²SCAN+rVV10", "starting_structure": "a calculated one from the Open Quantum Materials Database"}, "ground_state": {"method": "r²SCAN+rVV10", "program": "dft", "energy_above_hull_meV_per_atom": 0, "magnetic_order": "none"}, "run_times": {"this_property": ["r²SCAN+rVV10 single point with band energies, 6 runs (19 atoms, 25 k-points): from 11 s (bands at 16 k-points) to 58 s (bands at 320 k-points) on 16 vCPUs (AMD EPYC), summing to 3.3 min.", "BoltzTraP2, band interpolation and Boltzmann transport (19 atoms, 3 bands, 380 irreducible k-points): 6 s on 4 vCPUs (AMD EPYC).", "Together these used 53 vCPU-minutes."]}}